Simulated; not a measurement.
{"formula": "Zn2SnSiP4", "space_group": "I-4", "property": "point defect", "of": {"defect": "Sn on Zn's site", "site": ["Zn", "2a", 0, 0, 0]}, "method": {"name": "DD-RSH-CAM supercell at one k-point, with the atoms held where r²SCAN left them after a search in PBEsol, and corrected for its size", "program": "VASP 6.6.1, with our DFT code for the band gap and the permittivities, and pydefect 0.10.1 for the correction", "known_error": "This sort of defect wasn't checked systematically, but donors' levels deeper than 0.1 eV were 0.4 eV from measured ones on average, and anion vacancies' 0.2 eV."}, "notes": ["VASP then ran DD-RSH-CAM on six of the defect's structures and on the perfect cell, with the atoms held. Those are the states that were stable in r²SCAN or might become so, and the hybrid hasn't tested any other charge. The valence-band top is the perfect cell's highest level, moved by r²SCAN's step from its k-point to the true top, and the gap of 2.0 eV is DD-RSH-CAM's by our DFT code. These values leave out spin–orbit coupling, which narrows the ground state's gap by 0.02 eV. DD-RSH-CAM's share of exact exchange falls from 100% at short range to 10% at long range, which is the inverse of the crystal's electronic permittivity, and is half way between at 0.4 Å.", "Only the nearest neighbours are listed, so longer bonds may be left out.", "The remaining notes are on the crystal's structure and ground state.", "The gap in r²SCAN is typically 20 to 30% too narrow, by our tests."], "caution": "Some of these results are doubtful; see the notes after them.", "structure": {"cell": {"a": 5.512, "c": 10.9}, "sites": [["Zn", "2a", 0, 0, 0], ["Zn", "2c", 0, 0.5, 0.25], ["Sn", "2b", 0, 0, 0.5], ["Si", "2d", 0, 0.5, 0.75], ["P", "8g", 0.2284, 0.2482, 0.8667]], "relaxed_in": "r²SCAN", "starting_structure": "a calculated one from the Open Quantum Materials Database"}, "values": {"host_band_gap_eV": 2.03, "stable_charges": [2, 1, 0], "transition_levels": [{"charges": "+2/+1", "above_valence_band_eV": 1.56, "below_conduction_band_eV": 0.47}, {"charges": "+1/0", "above_valence_band_eV": 1.64, "below_conduction_band_eV": 0.39}]}, "ground_state": {"method": "r²SCAN", "program": "our DFT code", "energy_above_hull_meV_per_atom": 9, "magnetic_order": "none"}, "notes_on_the_results": {"notes": ["Charges from +2 to −4 were calculated, in a supercell of 48 atoms whose images lie 10.3 Å apart. There, at one mean-value k-point, away from Γ, VASP relaxed 25 defect structures with PBEsol, and then, with r²SCAN, the best at each charge that the defect held. A relaxation stops, often at its first step in the second functional, once it is predicted to gain under 4 meV more in the first or 8 meV in the second, and that gain is counted. One that runs out of steps may have up to 50 meV left. The size correction (after Kumagai and Oba) uses a static permittivity of 12.1. Of two sites it is on the one that is lowest at a charge of +2, by 0.00 eV in PBEsol. Its other charges were started only there, and on another site its levels may differ.", "As the Fermi level rises through the gap, the defect's charge goes from +2 to +1, then 0. (+2/+1) lies 1.56 eV above the valence-band top and 0.47 eV below the conduction-band bottom. (+1/0) lies 1.64 eV above the valence-band top and 0.39 eV below the conduction-band bottom. No negative state was found to be stable in the gap (though the crossing (0/−2) lies only 0.07 eV inside the conduction band).", "Counting from the valence-band top, the study from r²SCAN's energies, in HSE06's gap of 1.9 eV, has (+2/+1) at 1.45 eV; (+1/0) at 1.59 eV. That puts (+2/+1) 0.50 eV and (+1/0) 0.35 eV below HSE06's conduction-band bottom.", "At a charge of +2, it has 4 P at 2.49 Å, where Zn had 4 P at 2.36 Å. At a charge of +1, with one unpaired electron and 46% of the atoms' spin on one Sn and one P, it has 4 P at 2.55 to 2.57 Å, where Zn had 4 P at 2.36 Å. At a charge of 0, it has 4 P at 2.59 to 2.70 Å, where Zn had 4 P at 2.36 Å, and lies 0.5 Å off the site.", "The charge +1 is stable by only 0.04 eV, which is within this method's error, so it may not be stable at all."]}, "run_times": {"this_property": ["Our DFT code, r²SCAN DFPT permittivity and Born charges with their ground state (8 atoms, 5×5×5 k-mesh, further k-points of its own for the field's response): 38 s on 4 vCPUs (AMD EPYC 9R45).", "Our DFT code, RPA@r²SCAN dielectric matrix at one q-point with its ground state (8 atoms, 4 k-points, 691 empty bands, 150 eV screening cutoff): 9 s on 16 vCPUs (AMD EPYC).", "Our DFT code, DD-RSH-CAM single point (8 atoms, 5×5×5 k-mesh): 33 s on 16 vCPUs (AMD EPYC).", "Our DFT code, DD-RSH-CAM's screened stand-in single point with band energies (8 atoms, 5×5×5 k-mesh, bands at 6 k-points): 66 s on 16 vCPUs (AMD EPYC).", "Our DFT code, r²SCAN single point (8 atoms, 4×4×4 k-mesh): 6 s on 4 vCPUs (Intel Xeon 6975P-C).", "Our DFT code, HSE06 single point with band energies (8 atoms, 5×5×5 k-mesh, bands at 6 k-points): 51 s on 16 vCPUs (AMD EPYC).", "Our DFT code, r²SCAN single point with band energies (8 atoms, 128 k-points, bands at 4 k-points): 5 s on 4 vCPUs (Intel Xeon 6975P-C).", "Our DFT code, r²SCAN DFPT Γ-point phonons, permittivity and Born charges with their ground state (8 atoms, 5×5×5 k-mesh, further k-points of its own for the field's response): 18 s on 16 vCPUs (AMD EPYC).", "pydefect, finite-size charge corrections, 35 runs: 2 to 3 s each on 4 vCPUs (AMD EPYC), summing to 81 s.", "Its runs, timed or not, include those on the perfect crystal, and the semilocal search for the defect's structures."]}}